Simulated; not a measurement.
{"formula": "Ba2SrMg", "space_group": "P4/mmm", "property": "magnetic ground state among collinear orders", "method": {"name": "r²SCAN", "program": "dft", "known_error": "On metals with no moment on V to Ni or in an f shell in our tests, it told rightly whether a magnet has a net moment or is an antiferromagnet in 4 of 7, gave moments to 7 of 18 that have no magnetic order, and made weak magnets' moments several times too large. Its competing phases and elements may have used any of our builds. Put on one zero, their energies agreed within 0.13 meV per atom in nine of ten, but about one magnetic run in fifty ended in another state."}, "notes": ["The moments are spins alone, and a site's is that within a sphere whose radius is about 0.4 of its atom's shortest bond."], "caution": "Some of these results are doubtful; see the notes after them.", "values": {"magnetic_order": "ferromagnetic", "kind_of_order_is_decided_in_this_method": false, "net_moment_μB_per_formula_unit": 0.4, "magnetisation_T": 0.022, "site_moments_μB": {"Mg": 0.11}, "spin_polarisation_at_fermi_level_percent": -15, "list_of_orders": [{"order": "parallel spins", "energy_meV_per_magnetic_atom": 0}, {"order": "no moments", "energy_meV_per_magnetic_atom": 14.3}]}, "structure": {"cell": {"a": 4.41, "c": 10.824}, "sites": [["Ba", "2g", 0, 0, 0.3063], ["Sr", "1c", 0.5, 0.5, 0], ["Mg", "1d", 0.5, 0.5, 0.5]], "relaxed_in": "r²SCAN", "starting_structure": "a calculated one from the Alexandria database"}, "ground_state": {"method": "r²SCAN", "program": "dft", "energy_above_hull_meV_per_atom": 26}, "notes_on_the_results": {"notes": ["By their coarse meshes of k-points, the list's energies can be several meV off.", "The polarisation is averaged over about 0.1 eV, and is negative since it favours the minority spin.", "The magnetic order is undecided, since no order with opposed spins was tried. The values are for parallel spins. DFT often gives a metal weak moments that the real one lacks, so this one's may not be real.", "This is the lowest state found from two collinear starts. The list's distances and energies, per Mg, are from rougher runs with fewer k-points, on the structure relaxed from parallel spins. With the two compared states relaxed and with the full k-points, the best other state lies 11.6 meV per Mg higher. Most of the moment lies outside the spheres of the atoms that count as magnetic, so these energies aren't couplings between those atoms' spins."]}}